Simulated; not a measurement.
{"formula": "SrWON2", "space_group": "Pmc2_1", "property": "electric field gradients and quadrupole couplings", "method": {"name": "r²SCAN", "program": "dft", "known_error": "In our tests on 74 crystals, 83 quadrupole couplings of various elements lay typically 10% from the measured ones, and within 25% four times in five, though small ones can be far off."}, "notes": ["The gradients are for atoms at rest. Vzz is the tensor's principal value of largest size. A coupling is the size of eQVzz/h, for the isotope's tabulated quadrupole moment Q (Stone, IAEA, INDC(NDS)-0833, 2021). A site's number counts its element's sites in the structure's order.", "Spin–orbit coupling is left out, which can move the gradients at and beside W. In our tests it moved some heavy elements' by next to nothing, and Bi's in Bi₂Se₃ by over half.", "We haven't compared a gradient at W with measurement, so the known error doesn't cover it."], "caution": "Some of these results are doubtful; see the notes after them.", "structure": {"cell": {"a": 3.885, "b": 5.75, "c": 5.807}, "sites": [["Sr", "2b", 0.5, 0.2706, 0], ["W", "2a", 0, 0.2269, 0.5101], ["O", "2a", 0, 0.4936, 0.1875], ["N", "2a", 0, 0.0124, 0.7348], ["N", "2b", 0.5, 0.2545, 0.4553]], "relaxed_in": "r²SCAN", "starting_structure": "a calculated one from the Open Quantum Materials Database"}, "values": {"sites": {"Sr": {"Vzz_1e21_V_per_m2": -2.28, "asymmetry": 0.04, "isotope": "87Sr", "quadrupole_coupling_size_MHz": 16.8, "highest_NQR_line_MHz": 2.8}, "W": {"Vzz_1e21_V_per_m2": -33.3, "asymmetry": 0.76}, "O": {"Vzz_1e21_V_per_m2": 3.66, "asymmetry": 0.4, "isotope": "17O", "quadrupole_coupling_size_MHz": 2.26, "highest_NQR_line_MHz": 0.66}, "N1": {"Vzz_1e21_V_per_m2": 2.38, "asymmetry": 0.33, "Vzz_axis": "at 88° to its shortest bond (to W)", "isotope": "14N", "quadrupole_coupling_size_MHz": 1.18, "highest_NQR_line_MHz": 0.978}, "N2": {"Vzz_1e21_V_per_m2": -1.87, "asymmetry": 0.83, "Vzz_axis": "at 80° to its shortest bond (to W)", "isotope": "14N", "quadrupole_coupling_size_MHz": 0.923, "highest_NQR_line_MHz": 0.884}}}, "ground_state": {"method": "r²SCAN", "program": "dft", "energy_above_hull_meV_per_atom": 30, "magnetic_order": "none"}, "notes_on_the_results": {"notes": ["By Löwdin's projections, N1's p orbital along the axis of Vzz holds 1.33 electrons, and the two across it 1.39 each on average; N2's p orbital along the axis of Vzz holds 1.48 electrons, and the two across it 1.36 each on average. These counts move charge from anions to cations, so they compare only between sites with like neighbours, and to about 0.03 electron. In our tests an imbalance of under 0.2 electron followed the gradient poorly.", "Where the asymmetry is near 1, Vzz's sign and axis say little.", "The remaining notes are on the crystal's structure and ground state.", "The crystal's relaxation began in space group Pmc2_1 with 20 atoms in the primitive cell, and ended within 0.03 Å of a smaller cell in that group.", "The crystal lies 30 meV per atom above another structure of this formula, one from OQMD in space group P1.", "At its size, the gap in r²SCAN is typically 20 to 40% too narrow, by our tests, and can be under half the real one."]}, "run_times": {"this_property": ["r²SCAN single point with electric field gradients (10 atoms, 300 k-points): 17 s on 4 vCPUs (Intel Xeon).", "r²SCAN single point (10 atoms, 300 k-points): 24 s on 4 vCPUs (Intel Xeon).", "Together these used 2.7 vCPU-minutes."]}}